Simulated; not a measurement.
{"series": "Interstitial Ge at the 90° Shockley partial (double period) in diamond-cubic elements", "what_changes": "the host", "about": "These values are gathered from the members' own records, and the series may have further members that aren't given here. A pair of members is compared in the methods that have both. The methods disagree on it if two put it in opposite orders, each by more than any stated margin, and it's otherwise too close to tell if one is within that margin. Signs are counted likewise. A percentage is null where the mean size is within the margin. Agreement between methods doesn't show that they're right.", "quantities": [{"quantity": "the binding energy at the best place found, with the Fermi level at mid-gap unless a note says otherwise, in eV (positive for attraction)", "methods_and_checks": ["Plane-wave PAW DFT, on periodic arrays of dislocations 1 to 4 nm apart. r²SCAN relaxed the structures, and the other methods are single points. This kind of calculation missed its small check against measurements. In Si, r²SCAN binds neutral O 44% and neutral B 90% more strongly than measured, and neutral Au 53% more weakly, though measurements average over sites. A weaker check of sites, mostly against images of nitride alloys, passed with 9 of 10: in eight cases in GaN, AlN and diamond (four from one experiment) r²SCAN puts the solute on the observed side of the core, as its size alone would, and in GaN it picks the dislocation that gathers more Al, but not the one that gathers more Mg. Binding energies in other hosts, and the charge levels, are unchecked."], "members": [{"member": "Si", "note": "Its charge is 0 at the core and +2 in the perfect crystal. Its record lists doubts.", "r²SCAN": 2.07, "HSE06": 2.02, "dielectric-dependent r²SCAN hybrid": 2.14}, {"member": "Ge", "note": "Its record lists doubts.", "r²SCAN": 2.18, "HSE06": 2.06, "dielectric-dependent r²SCAN hybrid": 2.23}], "agreement": {"margin": 0.03, "all methods": {"on_each_member's_sign": {"agree": 2, "disagree": 0}, "on_each_pair's_order": {"agree": 1, "disagree": 0}}, "HSE06 against r²SCAN": {"on_each_member's_sign": {"agree": 2, "disagree": 0}, "on_each_pair's_order": {"agree": 1, "disagree": 0}, "mean_difference": -0.085, "mean_absolute_difference_as_percent_of_the_mean_size": 4.0, "mean_absolute_difference_in_changes_between_members_as_percent_of_their_mean_size": 63.6}, "dielectric-dependent r²SCAN hybrid against r²SCAN": {"on_each_member's_sign": {"agree": 2, "disagree": 0}, "on_each_pair's_order": {"agree": 1, "disagree": 0}, "mean_difference": 0.06, "mean_absolute_difference_as_percent_of_the_mean_size": 2.8, "mean_absolute_difference_in_changes_between_members_as_percent_of_their_mean_size": 18.2}}}]}